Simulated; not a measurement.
{"formula": "HgBeTe2", "space_group": "Cm", "property": "lattice thermal conductivity", "of": {"temperature_K": 300}, "method": {"name": "the phonons' Boltzmann equation with three-phonon, four-phonon and isotope scattering, and wave-like tunnelling between branches, on forces from r²SCAN+rVV10", "program": "The DFT code, phono3py 4.13 and FourPhonon 1.3, with our own scripts for the force constants", "known_error": "In our test of r²SCAN near 300 K on 44 crystals that are bonded in three dimensions, it lay typically 13% above single crystals' measured values and 50% above polycrystals', and one in ten was off by a factor of 2."}, "notes": ["Hg and Be are ordered here on sites with like surroundings, over which a real sample may mix them at random. The conductivity is the ordered model's. Scattering by disorder is left out, so the disordered alloy's may be several times lower, above all where it mixes unlike masses.", "The conductivity is a mean over directions, for the perfect lattice as it is at 0 K, whether or not that survives to this temperature.", "The force constants were fitted to the forces in 178 randomly displaced supercells, with Born charges found by perturbation theory with r²SCAN.", "The strongest bonds set the cubic forces' share, which says little of a loosely held atom.", "The carriers' medians are weighted by the heat that each mode carries, and that of the free path needn't be the product of the other two. These medians follow whichever modes still carry the heat, so more scattering can raise them.", "Branches are counted from the lowest at each wavevector.", "The phonons' mesh has 1,350 wavevectors, and a listed mode's share of the heat is that of all its equivalent wavevectors together. The modes nearest Γ also stand for the longer waves that the mesh misses, so their shares, and those of the lowest frequencies, depend on the mesh. The four-phonon rates are sampled at random, so the lifetime and share of a mode that is scattered mostly that way can be far off.", "Tunnelling between branches is in the conductivity, and is left out of the shares of the heat and of the medians. Tunnelling isn't calculated again for any figure in grains, with one isotope or without four-phonon scattering.", "The grains' walls are taken to scatter every phonon.", "Wavevectors q are in the reciprocal axes of the conventional cell.", "The values leave out spin–orbit coupling.", "The remaining notes are on the crystal's structure and ground state.", "Without spin–orbit coupling, a narrow gap in r²SCAN+rVV10 of a compound of Sb, Te, Hg or Tl can be too wide as well as too narrow.", "With spin–orbit coupling a gap in r²SCAN+rVV10 is usually too narrow, so it needn't be nearer the real one than the gap without."], "values": {"conductivity_W_per_m_K": 1.6, "conductivity_by_axis_W_per_m_K": {"a": 1.2, "b": 2.1, "c": 1.5}, "principal_conductivities_W_per_m_K": [1.1, 1.5, 2.1], "isotopically_pure_conductivity_W_per_m_K": 1.6, "conductivity_in_100_nm_grains_W_per_m_K": 1.0, "lattice_thermal_diffusivity_mm2_per_s": 1.2, "isochoric_heat_capacity_MJ_per_m3_K": 1.36, "heat_carriers": {"median_free_path_nm": 39, "median_speed_km_per_s": 1.7, "median_lifetime_ps": 23, "percent_of_heat_capacity_that_carries_half_the_heat": 0.45}, "frequency_below_which_heat_is_carried_cm-1": {"50%": 24, "90%": 83}, "percent_of_heat_by_frequency_cm-1": {"0 to 20": 39, "20 to 40": 28, "40 to 60": 11, "60 to 80": 10, "80 to 100": 7, "100 to 120": 1, "over 120": 4}, "percent_of_heat_by_branch": {"1": 21, "2": 22, "3": 9, "4": 14, "5": 6, "6": 3, "7 to 24": 25}, "modes_that_carry_the_most_heat": [{"branch": 2, "at": "q = (1/5, 0, 0)", "equivalent_wavevectors": 2, "frequency_cm-1": 8, "speed_km_per_s": 1.7, "lifetime_ps": 500, "percent_of_heat": 4.8}, {"branch": 1, "at": "q = (1/5, 1/15, 0)", "equivalent_wavevectors": 4, "frequency_cm-1": 11, "speed_km_per_s": 1.8, "lifetime_ps": 140, "percent_of_heat": 2.9}, {"branch": 4, "at": "q = (1/5, 0, −1/9)", "equivalent_wavevectors": 2, "frequency_cm-1": 23, "speed_km_per_s": 3.5, "lifetime_ps": 75, "percent_of_heat": 2.8}, {"branch": 1, "at": "q = (0, 1/15, 0)", "equivalent_wavevectors": 2, "frequency_cm-1": 7, "speed_km_per_s": 1.4, "lifetime_ps": 380, "percent_of_heat": 2.7}, {"branch": 1, "at": "q = (0, 0, 1/9)", "equivalent_wavevectors": 2, "frequency_cm-1": 9, "speed_km_per_s": 1.9, "lifetime_ps": 230, "percent_of_heat": 2.6}, {"branch": 2, "at": "q = (0, 1/15, 1/9)", "equivalent_wavevectors": 4, "frequency_cm-1": 14, "speed_km_per_s": 2.1, "lifetime_ps": 88, "percent_of_heat": 2.4}, {"branch": 2, "at": "q = (0, 1/15, 0)", "equivalent_wavevectors": 2, "frequency_cm-1": 11, "speed_km_per_s": 2.1, "lifetime_ps": 120, "percent_of_heat": 2.0}, {"branch": 4, "at": "q = (0, 1/15, 1/9)", "equivalent_wavevectors": 4, "frequency_cm-1": 25, "speed_km_per_s": 3.0, "lifetime_ps": 35, "percent_of_heat": 1.9}], "heat_capacity_weighted_anharmonic_linewidth_percent_of_frequency": 3.0, "cubic_forces_at_classical_thermal_displacements_percent_of_harmonic": 22, "four_phonon_percent_of_heat_carrying_phonons_scattering": 22, "tunnelling_percent_of_conductivity": 5}, "structure": {"cell": {"a": 14.12, "b": 4.24, "c": 7.536, "beta": 98.85}, "sites": [["Hg", "2a", 0, 0, 0], ["Hg", "2a", 0.2409, 0, 0.722], ["Be", "2a", 0.4896, 0, 0.47], ["Be", "2a", 0.7482, 0, 0.2392], ["Te", "2a", 0.2015, 0, 0.0753], ["Te", "2a", 0.4415, 0, 0.7651], ["Te", "2a", 0.6643, 0, 0.5006], ["Te", "2a", 0.9237, 0, 0.3212]], "relaxed_in": "r²SCAN+rVV10", "starting_structure": "a calculated one from the Alexandria database"}, "ground_state": {"method": "r²SCAN+rVV10", "program": "dft", "energy_above_hull_meV_per_atom": 35, "magnetic_order": "none"}, "notes_on_the_results": {"notes": ["The direction of the lowest principal value lies 13° from the normal to b and c.", "The conductivity would be 39% higher without four-phonon scattering, and 1% lower in the relaxation-time approximation.", "Our own correction for the longest sound waves, which phono3py's mesh samples poorly, gives 15% of the conductivity.", "A separate calculation of its harmonic spectrum, by frozen waves, found no imaginary mode at its own wavevectors."]}, "run_times": {"this_property": ["Drawing of randomly displaced supercells: 1 s on 4 vCPUs (Intel Xeon).", "r²SCAN+rVV10 single point, 160 runs: from 10 s (24 atoms, 12 k-points) to 76 s (40 atoms, 2×2×2 k-mesh) on 16 vCPUs, summing to 65 min.", "r²SCAN+rVV10 single point, 22 runs: from 35 s (24 atoms, 8 k-points) to 2.0 min (32 atoms, 6 k-points) on 4 vCPUs, summing to 19 min.", "r²SCAN DFPT permittivity and Born charges with their ground state (8 atoms, 108 k-points, 864-point k-mesh for the field's response in a reduced basis): 7.5 min on 16 vCPUs (AMD EPYC).", "phono3py and FourPhonon, phonon Boltzmann transport with three-phonon scattering and randomly sampled four-phonon processes, after a fit of force constants to given forces (8 atoms, 1,350 three-phonon q-points): 5.6 min on 16 vCPUs (AMD EPYC).", "Together these used 22 vCPU-hours."]}}